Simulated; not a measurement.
{"formula": "MgZr6Bi2", "space_group": "P-62m", "property": "orbital make-up of the electronic states", "method": {"name": "r²SCAN, with Löwdin's projections of the states", "program": "our DFT code", "known_error": "In our tests on 61 crystals, our DFT code and VASP agreed within 0.05 eV on a centre and 1 point on a share nine times in ten, but another choice of orbitals often changes a share by 10 to 60% of itself, and typically moves a centre by 0.1 eV, or by 0.3 for an early metal's d and 0.7 for a metal's p."}, "notes": ["Our DFT code projects the states on free atoms' orbitals, made orthogonal by Löwdin's method, and our own script averages over energy, so counts and shares are approximate.", "A shell's centre is the mean energy of the middle 80% of its filled states, over all its element's atoms, and its marks are the means around their 10% and 90% points. Its count includes its share of the bonds, so a formally empty shell has one too.", "Energies are from the Fermi level, and states are counted down to −17 eV. A shell may have gaps between its marks, so its centre is a mean and needn't be a level. Weight in a distant band can pull a mark far out, and the centre too.", "Densities of states are of both spins, and are converged to about 5%, except beside narrow peaks and in dips. Those at the Fermi level are averaged over about 0.1 eV, so beside a steep edge they take in its tail.", "The rest of the states lies in shells that aren't named, such as most elements' outer s, or in no orbital, as between the atoms. Most metals' empty p shells aren't projected on, so their neighbours' counts and shares take in part of that weight.", "These states are calculated without spin–orbit coupling, which would split Bi 6p."], "values": {"filled_shells": {"Zr 4d": {"electrons_per_atom": 3.2, "centre_eV": -1.24, "lower_mark_eV": -3.6, "upper_mark_eV": -0.3}, "Bi 6s": {"electrons_per_atom": 1.6, "centre_eV": -11.61, "lower_mark_eV": -12.0, "upper_mark_eV": -10.1}, "Bi 6p": {"electrons_per_atom": 3.7, "centre_eV": -3.35, "lower_mark_eV": -4.7, "upper_mark_eV": -1.4}}, "states_at_the_fermi_level_per_eV_per_atom": 0.6, "mean_states_per_eV_per_atom_in_ranges_from_the_fermi_level": {"−1.5 to 0 eV": 1.2, "−0.3 to 0 eV": 0.89, "0 to 0.3 eV": 0.41, "0 to 1.5 eV": 0.75}, "shares_at_the_fermi_level_percent": {"Zr 4d": 92, "Bi 6p": 2, "the rest": 6}, "states_at_the_fermi_level_per_eV_per_atom_of_its_element": {"Zr 4d": 0.82, "Bi 6s": 0.003, "Bi 6p": 0.063}}, "structure": {"cell": {"a": 7.816, "c": 4.004}, "sites": [["Mg", "1a", 0, 0, 0], ["Zr", "3f", 0.4029, 0, 0], ["Zr", "3g", 0.7553, 0, 0.5], ["Bi", "2d", "1/3", "2/3", 0.5]], "relaxed_in": "r²SCAN", "starting_structure": "a calculated one from the Open Quantum Materials Database"}, "ground_state": {"method": "r²SCAN", "program": "our DFT code", "energy_above_hull_meV_per_atom": 72, "magnetic_order": "none"}, "notes_on_the_results": {"notes": ["Within 1.5 eV of the Fermi level the density of states, per eV and atom and averaged over about 0.1 eV, is highest (1.89) at −0.50 eV. It stays above half of that from −1.08 to −0.18 eV. Within 1.5 eV of the Fermi level it is lowest (0.29) at +0.50 eV."]}, "run_times": {"this_property": ["Our DFT code, r²SCAN single point with density of states (9 atoms, 324 k-points, 1,600-point k-mesh for the density of states): 27 s on 16 vCPUs (AMD EPYC)."]}}